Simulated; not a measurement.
{"formula": "KNaTeO3·3H2O", "space_group": "P31c", "property": "dielectric response", "method": {"name": "r²SCAN perturbation theory, at 0 K", "program": "dft"}, "notes": ["Harmonic stretches of bonds to H lie several per cent above the real ones.", "Any group that turns in the real crystal, and would add to the static permittivity, is held here in one orientation.", "The indices and the reflectance, at normal incidence, hold well below the gap and above the vibrations, and the polarisability is by Clausius and Mossotti's relation. A single permittivity is a mean over directions, and the single index and the reflectance follow from the mean electronic permittivity. The principal indices are listed lowest first, and the birefringence is their spread.", "Tensors have x along a and y in the plane of a and b, and a Born tensor is that of the atom at its site's listed position, with a row for each direction of the field. An element's sites are numbered in the structure's order.", "The listed frequencies are harmonic, at Γ and transverse, with each degenerate set given once. Stability away from Γ wasn't calculated.", "The static permittivity is for a cell that keeps its shape, so it leaves out any part from a piezoelectric strain.", "The values leave out spin–orbit coupling.", "The remaining notes are on the crystal's structure and ground state.", "The gap in r²SCAN is typically 20 to 30% too narrow, by our tests."], "values": {"static_permittivity": 5.71, "electronic_permittivity": 2.62, "ionic_permittivity": 3.09, "refractive_index": 1.62, "principal_refractive_indices": [1.59, 1.631, 1.631], "birefringence": 0.041, "reflectance_below_the_gap": 0.056, "electronic_polarisability_Å3_per_formula_unit": 13.6, "static_permittivity_tensor": [[6.05, 0, 0], [0, 6.05, 0], [0, 0, 5.03]], "electronic_permittivity_tensor": [[2.66, 0, 0], [0, 2.66, 0], [0, 0, 2.53]], "born_charges_e": [{"site": "K", "mean": 1.18, "tensor": [[1.19, -0.03, 0], [0.03, 1.19, 0], [0, 0, 1.15]]}, {"site": "Na", "mean": 1.13, "tensor": [[1.17, -0.04, 0], [0.04, 1.17, 0], [0, 0, 1.05]]}, {"site": "H1", "mean": 0.65, "tensor": [[0.61, -0.29, -0.23], [-0.41, 0.78, 0.44], [-0.23, 0.28, 0.57]]}, {"site": "H2", "mean": 0.63, "tensor": [[0.29, -0.26, 0.21], [-0.03, 0.97, -0.48], [0, -0.42, 0.63]]}, {"site": "Te", "mean": 2.4, "tensor": [[2.67, 0.05, 0], [-0.05, 2.67, 0], [0, 0, 1.88]]}, {"site": "O1", "mean": -1.25, "tensor": [[-1.15, 0.37, 0.06], [0.44, -1.44, 0.07], [-0.03, -0.07, -1.15]]}, {"site": "O2", "mean": -1.61, "tensor": [[-1.2, 0.21, 0.09], [0.18, -2.21, -0.99], [-0.03, -0.29, -1.41]]}], "infrared_active_frequencies_cm-1": [58, 86, 93, 104, 110, 124, 134, 141, 158, 159, 174, 190, 202, 207, 211, 224, 257, 266, 300, 323, 326, 344, 606, 632, 648, 698, 714, 715, 758, 780, 782, 900, 903, 970, 1675, 1676, 1712, 3246, 3249, 3251, 3375, 3377, 3392], "permittivity_that_each_adds": [0.0, 0.7, 0.0, 0.03, 0.3, 0.04, 0.0, 0.0, 0.12, 0.3, 0.01, 0.42, 0.02, 0.04, 0.06, 0.01, 0.12, 0.0, 0.07, 0.03, 0.06, 0.15, 0.0, 0.0, 0.05, 0.24, 0.01, 0.01, 0.03, 0.09, 0.0, 0.02, 0.0, 0.01, 0.0, 0.0, 0.02, 0.03, 0.01, 0.01, 0.03, 0.01, 0.02], "other_optical_frequencies_cm-1": [103, 120, 131, 173, 188, 215, 288, 379, 610, 716, 767, 982, 1726, 3260, 3420], "highest_polar_longitudinal_frequency_cm-1": 3428}, "structure": {"cell": {"a": 6.518, "c": 8.863}, "sites": [["K", "2b", "1/3", "2/3", 0], ["Na", "2b", "1/3", "2/3", 0.4283], ["H", "6c", 0.0232, 0.4319, 0.707], ["H", "6c", 0.0565, 0.6829, 0.6971], ["Te", "2a", 0, 0, 0.4694], ["O", "6c", 0.0049, 0.5491, 0.2648], ["O", "6c", 0.0937, 0.2888, 0.5657]], "relaxed_in": "r²SCAN", "starting_structure": "a measured one from the Crystallography Open Database"}, "ground_state": {"method": "r²SCAN", "program": "dft", "energy_above_hull_meV_per_atom": 0, "magnetic_order": "none"}, "notes_on_the_results": {"notes": ["Of the 3.09 that the ions add to the mean permittivity, 0.70 comes from the vibration at 86 cm⁻¹ (kinetic energy 53% K and 35% O), 0.42 from that at 190 cm⁻¹ (56% O and 43% Na) and 0.30 from that at 159 cm⁻¹ (65% O and 28% K). The polar vibrations' mean frequency, weighted by what each adds and taken over inverse squares, is 138 cm⁻¹.", "The lowest optical vibration's kinetic energy is 70% Te and 24% O, and the highest one's 96% H."], "on_the_method": {"known_error": "In our tests against measurements, in r²SCAN, electronic permittivities of main-group and closed-shell compounds were typically 4% too high (65 crystals), and static ones under 20 were 4% off (85, mostly measured at room temperature), but no tested crystal was molecular or hydrogen-bonded."}}, "run_times": {"this_property": ["r²SCAN DFPT Γ-point phonons, permittivity and Born charges with their ground state (30 atoms, 24 k-points, further k-points of its own for the field's response): 41 s on 16 vCPUs (Intel Xeon)."]}}